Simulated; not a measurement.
{"formula": "K2CoSiO4", "space_group": "Pca2_1", "property": "magnetic ground state among collinear orders", "method": {"name": "r²SCAN+U (U = 2.3 eV on Co)", "program": "dft", "known_error": "On oxides and halides with a U in our tests, it told rightly whether a magnet has a net moment or is an antiferromagnet in 158 of 184, missed measured ordered moments by 0.3 μB on average, and gave an order to 10 of 11 that really have none. Its competing phases and elements may have used any of our builds. Put on one zero, their energies agreed within 0.13 meV per atom in nine of ten, but about one magnetic run in fifty ended in another state."}, "notes": ["The moments are spins alone, and a site's is that within a sphere whose radius is about 0.4 of its atom's shortest bond.", "A label such as Co1 counts that element's sites, in the structure's order.", "In our tests on oxides, the gap in r²SCAN with a U missed measured ones by 0.5 eV on average, and was about as often too wide as too narrow."], "caution": "Some of these results are doubtful; see the notes after them.", "values": {"magnetic_order": "antiferromagnetic", "kind_of_order_is_decided_in_this_method": false, "net_moment_μB_per_formula_unit": 0.0, "site_moments_μB": {"Co1": [2.49, -2.49], "Co2": [2.49, -2.49], "O1": [0.05, -0.05], "O2": [0.04, -0.04], "O3": [0.04, -0.04], "O4": [0.04, -0.04], "O5": [0.04, -0.04], "O6": [0.04, -0.04], "O7": [0.04, -0.04], "O8": [0.04, -0.04]}, "list_of_orders": [{"order": "spins opposed in none of the Co1–Co2 pairs at 5.33 Å, none at 5.37 Å and all of the Co1–Co1 pairs at 5.42 Å", "energy_meV_per_magnetic_atom": -0.5}, {"order": "the ground state's order (spins opposed in half of the Co1–Co2 pairs at 5.33 Å, none at 5.37 Å and none of the Co1–Co1 pairs at 5.42 Å)", "energy_meV_per_magnetic_atom": -0.4}, {"order": "spins opposed in all of the Co1–Co2 pairs at 5.33 Å, all at 5.37 Å and none of the Co1–Co1 pairs at 5.42 Å", "energy_meV_per_magnetic_atom": -0.3}, {"order": "parallel spins", "energy_meV_per_magnetic_atom": 0}]}, "structure": {"cell": {"a": 10.876, "b": 5.418, "c": 15.719}, "sites": [["K", "4a", 0.0151, 0.0061, 0], ["K", "4a", 0.0161, 0.504, 0.3761], ["K", "4a", 0.2341, 0.0612, 0.6242], ["K", "4a", 0.2387, 0.5565, 0.756], ["Co", "4a", 0.0096, 0.0078, 0.2494], ["Co", "4a", 0.2408, 0.5425, 0.5023], ["Si", "4a", 0.0076, 0.5094, 0.1271], ["Si", "4a", 0.2345, 0.0372, 0.8732], ["O", "4a", 0.0118, 0.784, 0.6482], ["O", "4a", 0.0269, 0.3325, 0.7129], ["O", "4a", 0.0818, 0.4175, 0.5471], ["O", "4a", 0.1044, 0.9116, 0.8428], ["O", "4a", 0.1504, 0.5728, 0.1011], ["O", "4a", 0.1773, 0.0723, 0.2899], ["O", "4a", 0.2025, 0.8552, 0.4441], ["O", "4a", 0.2045, 0.3066, 0.9152]], "relaxed_in": "r²SCAN+U (U = 2.3 eV on Co)", "starting_structure": "a calculated one from the Materials Project"}, "ground_state": {"method": "r²SCAN+U", "program": "dft", "energy_above_hull_meV_per_atom": 0}, "notes_on_the_results": {"notes": ["By their coarse meshes of k-points, the list's energies can be several meV off.", "The lowest orders that were compared lie within 1 meV per magnetic atom of each other, so in this method the crystal would order only below about 10 K, if at all, unless other pairs of spins couple more strongly.", "The magnetic order is undecided, since the lowest states are too close to rank with confidence. One of them has a net moment of 0.7 μB per formula unit, and the values are for another. Spins are opposed in half of the Co1–Co2 pairs at 5.33 Å and in none at 5.37 Å. The spins form (001) layers 4.0 Å apart, two up and two down.", "This is the lowest state found from 45 collinear starts. The list's distances and energies, per Co, are from rougher runs with fewer k-points, on the structure relaxed from parallel spins. With the full k-points, and relaxed only where that promised a gain, this state lies 0.3 meV per Co below parallel spins. Relaxing this order promised next to no gain, so its structure is the one to which the parallel start relaxed. The order that is lowest in the list has no final run to set against this one, so the pattern of the opposed spins is in doubt. In the rougher runs, an opposed order at −0.3 meV per Co has a gap in r²SCAN+U that is 0.17 eV wider than parallel spins'. The list leaves out further states, from −0.3 up.", "The electrons with a U may settle in several states, and this is the lowest that a search found in this cell."]}}